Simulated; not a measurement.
{"formula": "ScPt2Al4", "space_group": "Pnma", "property": "orbital make-up of the electronic states", "method": {"name": "r²SCAN, with Löwdin's projections of the states", "program": "our DFT code", "known_error": "In our tests on 61 crystals, our DFT code and VASP agreed within 0.05 eV on a centre and 1 point on a share nine times in ten, but another choice of orbitals often changes a share by 10 to 60% of itself, and typically moves a centre by 0.1 eV, or by 0.3 for an early metal's d and 0.7 for a metal's p."}, "notes": ["Our DFT code projects the states on free atoms' orbitals, made orthogonal by Löwdin's method, and our own script averages over energy, so counts and shares are approximate.", "A shell's centre is the mean energy of the middle 80% of its filled states, over all its element's atoms, and its marks are the means around their 10% and 90% points. Its count includes its share of the bonds, so a formally empty shell has one too.", "Energies are from the Fermi level, and states are counted down to −12 eV, or −17 for Sc 3d and Al 3p. A shell may have gaps between its marks, so its centre is a mean and needn't be a level. Weight in a distant band can pull a mark far out, and the centre too.", "Densities of states are of both spins, and are converged to about 5%, except beside narrow peaks and in dips. Those at the Fermi level are averaged over about 0.1 eV, so beside a steep edge they take in its tail.", "The rest of the states lies in shells that aren't named, such as most elements' outer s, or in no orbital, as between the atoms. Most metals' empty p shells aren't projected on, so their neighbours' counts and shares take in part of that weight.", "The d shell of Sc is wide enough to take in part of the neighbours' states, so its weight in the filled states and at the Fermi level can be too high.", "These states are calculated without spin–orbit coupling, which would split Pt 5d."], "values": {"filled_shells": {"Sc 3d": {"electrons_per_atom": 1.9, "centre_eV": -1.96, "lower_mark_eV": -6.0, "upper_mark_eV": -0.2}, "Pt 5d": {"electrons_per_atom": 9.0, "centre_eV": -4.4, "lower_mark_eV": -5.9, "upper_mark_eV": -2.7}, "Al 3p": {"electrons_per_atom": 2.2, "centre_eV": -3.74, "lower_mark_eV": -7.8, "upper_mark_eV": -0.6}}, "states_at_the_fermi_level_per_eV_per_atom": 0.44, "mean_states_per_eV_per_atom_in_ranges_from_the_fermi_level": {"−1.5 to 0 eV": 0.45, "−0.3 to 0 eV": 0.41, "0 to 0.3 eV": 0.43, "0 to 1.5 eV": 0.28}, "shares_at_the_fermi_level_percent": {"Al 3p": 44, "Sc 3d": 28, "Pt 5d": 11, "the rest": 16}, "states_at_the_fermi_level_per_eV_per_atom_of_its_element": {"Sc 3d": 0.88, "Pt 5d": 0.17, "Al 3p": 0.34}}, "structure": {"cell": {"a": 16.756, "b": 4.171, "c": 6.669}, "sites": [["Sc", "4c", 0.1419, 0.25, 0.0249], ["Pt", "4c", 0.2162, 0.25, 0.5451], ["Pt", "4c", 0.4614, 0.25, 0.746], ["Al", "4c", 0.0671, 0.25, 0.4815], ["Al", "4c", 0.3063, 0.25, 0.2464], ["Al", "4c", 0.3145, 0.25, 0.8365], ["Al", "4c", 0.4659, 0.25, 0.3634]], "relaxed_in": "r²SCAN", "starting_structure": "a calculated one from the Alexandria database"}, "ground_state": {"method": "r²SCAN", "program": "our DFT code", "energy_above_hull_meV_per_atom": 40, "magnetic_order": "none"}, "notes_on_the_results": {"notes": ["Within 1.5 eV of the Fermi level the density of states, per eV and atom and averaged over about 0.1 eV, is highest (0.54) at −0.90 eV. It stays above half of that from −2.73 to +0.72 eV, which reaches beyond those 1.5 eV. Within 1.5 eV of the Fermi level it is lowest (0.11) at +1.35 eV."]}, "run_times": {"this_property": ["Our DFT code, r²SCAN single point with density of states (28 atoms, 162 k-points, 640-point k-mesh for the density of states): 69 s on 16 vCPUs (AMD EPYC)."]}}